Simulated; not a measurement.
{"formula": "Bi3FeMo2O12", "space_group": "C2/c", "property": "the electronic and static permittivities, Born charges and optical vibrations at Γ", "method": {"name": "the dielectric response, starting from the crystal as relaxed in BLYP", "program": "Our DFT code and perhaps", "run_in": "BLYP", "as_run": ["Our DFT code calculated the response to a field by perturbation theory in BLYP, for the relaxed crystal, in its magnetic order and averaged over that order's domains."], "by_quantity": ["birefringence: BLYP, of the electrons alone, at long wavelengths; in size", "refractive index: BLYP, of the electrons alone, at long wavelengths"], "in_general": "Perturbation theory gives the electronic permittivity and, except in most magnets, the Born charges. Where it can't take the ground state's functional, another stands in. Harmonic vibrations give the ions' part. Against measurements, r²SCAN's electronic permittivity was typically 5% off (HSE06's 2%), at worst 31% high or 66% low, and the top frequency 3%. Across 120 crystals, r²SCAN's static permittivity was typically 4% off below 20, and 21% above. Our DFT code gives the electrons' response and force constants. A repeat uses VASP. Our own scripts take slopes where runs give only forces or Berry phases, impose symmetry and sum rules, find the modes, and apply Gonze and Lee's formulas."}, "caution": "Some of these results are doubtful; see the notes after them.", "structure": {"cell": {"a": 17.297, "b": 12.124, "c": 5.412, "beta": 107.67}, "sites": [["Bi", "4e", 0, 0.1613, 0.25], ["Bi", "8f", 0.1511, 0.3908, 0.4052], ["Fe", "4e", 0, 0.6202, 0.25], ["Mo", "8f", 0.1688, 0.1292, 0.9297], ["O", "8f", 0.048, 0.301, 0.5238], ["O", "8f", 0.0883, 0.4562, -0.0027], ["O", "8f", 0.0921, 0.0512, 0.7078], ["O", "8f", 0.117, 0.2083, 0.1245], ["O", "8f", 0.2144, 0.2115, 0.7414], ["O", "8f", 0.2475, 0.0447, 0.1409]], "relaxed_in": "BLYP", "starting_structure": "a calculated one from the Materials Project"}, "values": {"electronic_permittivity": 5.87, "static_permittivity": null, "refractive_index": 2.423, "birefringence": 0.195, "lowest_optical_vibration_at_Γ_in_cm⁻¹": null, "highest_vibration_at_Γ_without_the_longitudinal_shift_in_cm⁻¹": null, "highest_vibration_at_Γ_with_the_longitudinal_shift_in_cm⁻¹": null}, "notes_on_the_results": {"notes": ["Our DFT code calculated the response to a field by perturbation theory in BLYP, for the relaxed crystal, in its magnetic order and averaged over that order's domains.", "Electronic permittivity ε∞, with the ions held: 5.33 along b, and from 6.01 to 6.27 in the plane of a and c, with a mean of 5.87. Well below the gap and above the vibrations, the mean gives a refractive index of 2.423, and the birefringence is 0.195. In BLYP, whose gaps are usually too narrow, the least direct gap is only 1.32 eV, and spin–orbit coupling is left out, so the index and the figures that follow from it may be far off.", "Born charges in e, as means over directions, with their range over an element's sites: Bi +4.87 to +4.97, Fe +3.24, Mo +4.99, O −2.67 to −1.94.", "The run for the vibrations at Γ was stopped at our time limit, so neither they nor the static permittivity are given."], "on_the_method": {"caveats": ["In BLYP, whose gaps are usually too narrow, the least direct gap is only 1.32 eV, and spin–orbit coupling is left out, so the index and the figures that follow from it may be far off."]}}, "run_times": {"this_calculation": ["Our DFT code, BLYP DFPT Γ-point phonons, permittivity and Born charges with their ground state, unfinished (72 atoms, 3×3×3 k-mesh, spin-polarised): 20 h on 32 vCPUs (Intel Xeon).", "Our DFT code, BLYP DFPT permittivity and Born charges with their ground state (72 atoms, 3×3×3 k-mesh, 4×4×4 k-mesh for the field's response in a reduced basis, spin-polarised): 27 min on 32 vCPUs (AMD EPYC).", "Together these used 654 vCPU-hours."]}}